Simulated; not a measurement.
{"material": "K in Au", "family": "solutes and stacking faults in silver and gold", "design": {"metal": "Au", "solute": "K"}, "subject": "A solute's effect on the intrinsic stacking fault of an fcc metal", "method": "The DFT code: r²SCAN with PAW at 420 eV and Gaussian smearing of 0.2 eV, extrapolated to none. Periodic stacks of six close-packed layers of four atoms, with and without an intrinsic fault, have their atoms relaxed in a fixed cell, on a mesh of 15×15×5 k-points, or 17×17×6 in Cu. A solute's volume comes from the stress in a cube of 108 atoms, which the learned potential PET-OMat relaxes first. It has 6×6×6 k-points, or 3×3×3 where a solute off centre leaves too little symmetry, which moved three solutes' volumes by 0.3 to 0.8 Å³. Solutes from Ti to Co, Nb to Ru and Ta to Os are given a starting spin. If PET-OMat finds that a rattle lowers any stack with the solute, all four start from its rattled minima. Those stacks, and the ones with spin in Ag or Au, have 11×11×4 k-points, or 13×13×5 in Cu.", "check_against_measurements": {"summary": "Six pure metals' faults were compared with the medians of electron microscopy's values (among them Cockayne 1971, Stobbs 1971, Jenkins 1972, Carter 1977, Mills 1989 and Balk 2001), and the ratio between two of them was about 30% off. Five solutes' slopes were 1.6 mJ/m² off for each at.%, against 2.7 for predicting no change: Sn in Ag (Ruff 1967), and in Cu, where ours were all steeper, Al (Carter 1977 and others), Mn (Phil. Mag. A 56, 161, 1987), Zn (Howie 1961) and Ge (J. Phys. Soc. Japan 18 Suppl. II, 118, 1963), the last two being single alloys of 8 to 10 at.% that we set against other studies' pure Cu. A sixth, Mg in Al (Kritzinger 1967), whose measured change is within its own error, was missed by 36. Those slopes took the pure metal as the zero. After tests in thicker stacks the third layer replaced it, and the same five are then 0.95 mJ/m² off, which is no fresh test. Differences between solutes were tested only within Cu, while nothing checks a solute in Au or the added volume.", "properties": {"slope of the stacking-fault energy": {"bar": "missed, with an error of 1.6 mJ/m² on five solutes in Cu and Ag, which is just at the bar and beats the 2.7 of predicting no change, though counting an imprecise measurement in Al would make both about 15, and the slope's zero has since been changed", "least_change_taken_as_resolved": "2.4 mJ/m² per at.%"}}}, "limits": "All is at 0 K. The solute takes the place of a metal atom and lies at random, so it doesn't gather at the fault, and whether it would dissolve or precipitate isn't tested. Each solute has six images of itself two bond lengths away in its layer, with their spins parallel. The third layer is the slope's zero, which leaves out whatever the solute does from afar, as by swelling the lattice. For six solutes in Cu, five of them picked since their third layer lay far from the pure metal's value, stacks of twelve layers gave slopes within 1.0 mJ/m² of these with their own farthest layer as the zero, and within 2.6 with the pure metal as the zero. All four slopes that were checked in Cu were 0.4 to 1.2 mJ/m² too negative, so the sign of a slope smaller than that is unsure. A solute with spin starts from one state in each cell, and no lower one is sought. In the DFT code, another start lowered the unrelaxed stack with the solute beside the fault by 0.04 to 0.06 eV for Ti in Ag, by 0.02 for V in Au, and by under 0.01 for six other pairs. There 0.01 eV is 0.4 mJ/m² in the slope, so the sign of Ti's in Ag is unsure.", "values": [{"property": "volume that one dissolved atom adds", "value": 11.055, "unit": "Å³"}, {"property": "stacking-fault energy of the pure metal", "value": 32.428, "unit": "mJ/m²"}, {"property": "slope of the stacking-fault energy", "value": -3.348, "unit": "mJ/m² per at.%"}], "report": "Au is fcc here, with a = 4.124 Å and a bulk modulus of 153 GPa.\nIn the grain, K (in place of one Au, 12 neighbours at 3.01 Å and the next at 4.08) changes the volume by +11.05 Å³, or +63% of one Au atom's. The learned potential PET-OMat relaxed that cell, and r²SCAN relaxed it further.\nAt 0 K, the intrinsic stacking fault of pure Au costs 32.4 mJ/m². With K as a quarter of the first, second or third layer from the fault, it costs 12.8, 32.5 or 43.6. In so thin a stack the solute's images can shift all three alike, so the third is taken as the zero. A random solution has the first two's differences from it on both sides of the fault, so each at.% changes the fault's energy by -3.35 mJ/m².", "cells": [{"cell": "clean grain", "dft_version": "0.2.0", "k_mesh": [6, 6, 6], "energy_eV": -1421658.4147126144, "stress_GPa": [[-0.0061, 0.0, 0.0], [0.0, -0.0061, 0.0], [0.0, 0.0, -0.0061]], "total_site_moment_bohr_magnetons": 0.0, "start_made_by": "the ideal lattice", "start_angstrom": {"symbols": ["Au", "Au", "Au", "Au", "Au", "Au", "Au", "Au", "Au", "Au", "Au", "Au", "Au", "Au", "Au", "Au", "Au", "Au", "Au", "Au", "Au", "Au", "Au", "Au", "Au", "Au", "Au", "Au", "Au", "Au", "Au", "Au", "Au", "Au", "Au", "Au", "Au", "Au", "Au", "Au", "Au", "Au", "Au", "Au", "Au", "Au", "Au", "Au", "Au", "Au", "Au", "Au", "Au", "Au", "Au", "Au", "Au", "Au", "Au", "Au", "Au", "Au", "Au", "Au", "Au", "Au", "Au", "Au", "Au", "Au", "Au", "Au", "Au", "Au", "Au", "Au", "Au", "Au", "Au", "Au", "Au", "Au", "Au", "Au", "Au", "Au", "Au", "Au", "Au", "Au", "Au", "Au", "Au", "Au", "Au", "Au", "Au", "Au", "Au", "Au", "Au", "Au", "Au", "Au", "Au", "Au", "Au", "Au"], "cell": [[12.3729, 0.0, 0.0], [0.0, 12.3729, 0.0], [0.0, 0.0, 12.3729]], "positions": [[0.0, 0.0, 0.0], [0.0, 2.06215, 2.06215], [2.06215, 0.0, 2.06215], [2.06215, 2.06215, 0.0], [0.0, 0.0, 4.1243], [0.0, 2.06215, 6.18645], [2.06215, 0.0, 6.18645], [2.06215, 2.06215, 4.1243], [0.0, 0.0, 8.2486], [0.0, 2.06215, 10.31075], [2.06215, 0.0, 10.31075], [2.06215, 2.06215, 8.2486], [0.0, 4.1243, 0.0], [0.0, 6.18645, 2.06215], [2.06215, 4.1243, 2.06215], [2.06215, 6.18645, 0.0], [0.0, 4.1243, 4.1243], [0.0, 6.18645, 6.18645], [2.06215, 4.1243, 6.18645], [2.06215, 6.18645, 4.1243], [0.0, 4.1243, 8.2486], [0.0, 6.18645, 10.31075], [2.06215, 4.1243, 10.31075], [2.06215, 6.18645, 8.2486], [0.0, 8.2486, 0.0], [0.0, 10.31075, 2.06215], [2.06215, 8.2486, 2.06215], [2.06215, 10.31075, 0.0], [0.0, 8.2486, 4.1243], [0.0, 10.31075, 6.18645], [2.06215, 8.2486, 6.18645], [2.06215, 10.31075, 4.1243], [0.0, 8.2486, 8.2486], [0.0, 10.31075, 10.31075], [2.06215, 8.2486, 10.31075], [2.06215, 10.31075, 8.2486], [4.1243, 0.0, 0.0], [4.1243, 2.06215, 2.06215], [6.18645, 0.0, 2.06215], [6.18645, 2.06215, 0.0], [4.1243, 0.0, 4.1243], [4.1243, 2.06215, 6.18645], [6.18645, 0.0, 6.18645], [6.18645, 2.06215, 4.1243], [4.1243, 0.0, 8.2486], [4.1243, 2.06215, 10.31075], [6.18645, 0.0, 10.31075], [6.18645, 2.06215, 8.2486], [4.1243, 4.1243, 0.0], [4.1243, 6.18645, 2.06215], [6.18645, 4.1243, 2.06215], [6.18645, 6.18645, 0.0], [4.1243, 4.1243, 4.1243], [4.1243, 6.18645, 6.18645], [6.18645, 4.1243, 6.18645], [6.18645, 6.18645, 4.1243], [4.1243, 4.1243, 8.2486], [4.1243, 6.18645, 10.31075], [6.18645, 4.1243, 10.31075], [6.18645, 6.18645, 8.2486], [4.1243, 8.2486, 0.0], [4.1243, 10.31075, 2.06215], [6.18645, 8.2486, 2.06215], [6.18645, 10.31075, 0.0], [4.1243, 8.2486, 4.1243], [4.1243, 10.31075, 6.18645], [6.18645, 8.2486, 6.18645], [6.18645, 10.31075, 4.1243], [4.1243, 8.2486, 8.2486], [4.1243, 10.31075, 10.31075], [6.18645, 8.2486, 10.31075], [6.18645, 10.31075, 8.2486], [8.2486, 0.0, 0.0], [8.2486, 2.06215, 2.06215], [10.31075, 0.0, 2.06215], [10.31075, 2.06215, 0.0], [8.2486, 0.0, 4.1243], [8.2486, 2.06215, 6.18645], [10.31075, 0.0, 6.18645], [10.31075, 2.06215, 4.1243], [8.2486, 0.0, 8.2486], [8.2486, 2.06215, 10.31075], [10.31075, 0.0, 10.31075], [10.31075, 2.06215, 8.2486], [8.2486, 4.1243, 0.0], [8.2486, 6.18645, 2.06215], [10.31075, 4.1243, 2.06215], [10.31075, 6.18645, 0.0], [8.2486, 4.1243, 4.1243], [8.2486, 6.18645, 6.18645], [10.31075, 4.1243, 6.18645], [10.31075, 6.18645, 4.1243], [8.2486, 4.1243, 8.2486], [8.2486, 6.18645, 10.31075], [10.31075, 4.1243, 10.31075], [10.31075, 6.18645, 8.2486], [8.2486, 8.2486, 0.0], [8.2486, 10.31075, 2.06215], [10.31075, 8.2486, 2.06215], [10.31075, 10.31075, 0.0], [8.2486, 8.2486, 4.1243], [8.2486, 10.31075, 6.18645], [10.31075, 8.2486, 6.18645], [10.31075, 10.31075, 4.1243], [8.2486, 8.2486, 8.2486], [8.2486, 10.31075, 10.31075], [10.31075, 8.2486, 10.31075], [10.31075, 10.31075, 8.2486]]}, "relaxed_by_dft_angstrom": {"symbols": ["Au", "Au", "Au", "Au", "Au", "Au", "Au", "Au", "Au", "Au", "Au", "Au", "Au", "Au", "Au", "Au", "Au", "Au", "Au", "Au", "Au", "Au", "Au", "Au", "Au", "Au", "Au", "Au", "Au", "Au", "Au", "Au", "Au", "Au", "Au", "Au", "Au", "Au", "Au", "Au", "Au", "Au", "Au", "Au", "Au", "Au", "Au", "Au", "Au", "Au", "Au", "Au", "Au", "Au", "Au", "Au", "Au", "Au", "Au", "Au", "Au", "Au", "Au", "Au", "Au", "Au", "Au", "Au", "Au", "Au", "Au", "Au", "Au", "Au", "Au", "Au", "Au", "Au", "Au", "Au", "Au", "Au", "Au", "Au", "Au", "Au", "Au", "Au", "Au", "Au", "Au", "Au", "Au", "Au", "Au", "Au", "Au", "Au", "Au", "Au", "Au", "Au", "Au", "Au", "Au", "Au", "Au", "Au"], "cell": [[12.3729, 0.0, 0.0], [0.0, 12.3729, 0.0], [0.0, 0.0, 12.3729]], "positions": [[0.0, 0.0, 0.0], [0.0, 2.06215, 2.06215], [2.06215, 0.0, 2.06215], [2.06215, 2.06215, 0.0], [0.0, 0.0, 4.1243], [0.0, 2.06215, 6.18645], [2.06215, 0.0, 6.18645], [2.06215, 2.06215, 4.1243], [0.0, 0.0, 8.2486], [0.0, 2.06215, 10.31075], [2.06215, 0.0, 10.31075], [2.06215, 2.06215, 8.2486], [0.0, 4.1243, 0.0], [0.0, 6.18645, 2.06215], [2.06215, 4.1243, 2.06215], [2.06215, 6.18645, 0.0], [0.0, 4.1243, 4.1243], [0.0, 6.18645, 6.18645], [2.06215, 4.1243, 6.18645], [2.06215, 6.18645, 4.1243], [0.0, 4.1243, 8.2486], [0.0, 6.18645, 10.31075], [2.06215, 4.1243, 10.31075], [2.06215, 6.18645, 8.2486], [0.0, 8.2486, 0.0], [0.0, 10.31075, 2.06215], [2.06215, 8.2486, 2.06215], [2.06215, 10.31075, 0.0], [0.0, 8.2486, 4.1243], [0.0, 10.31075, 6.18645], [2.06215, 8.2486, 6.18645], [2.06215, 10.31075, 4.1243], [0.0, 8.2486, 8.2486], [0.0, 10.31075, 10.31075], [2.06215, 8.2486, 10.31075], [2.06215, 10.31075, 8.2486], [4.1243, 0.0, 0.0], [4.1243, 2.06215, 2.06215], [6.18645, 0.0, 2.06215], [6.18645, 2.06215, 0.0], [4.1243, 0.0, 4.1243], [4.1243, 2.06215, 6.18645], [6.18645, 0.0, 6.18645], [6.18645, 2.06215, 4.1243], [4.1243, 0.0, 8.2486], [4.1243, 2.06215, 10.31075], [6.18645, 0.0, 10.31075], [6.18645, 2.06215, 8.2486], [4.1243, 4.1243, 0.0], [4.1243, 6.18645, 2.06215], [6.18645, 4.1243, 2.06215], [6.18645, 6.18645, 0.0], [4.1243, 4.1243, 4.1243], [4.1243, 6.18645, 6.18645], [6.18645, 4.1243, 6.18645], [6.18645, 6.18645, 4.1243], [4.1243, 4.1243, 8.2486], [4.1243, 6.18645, 10.31075], [6.18645, 4.1243, 10.31075], [6.18645, 6.18645, 8.2486], [4.1243, 8.2486, 0.0], [4.1243, 10.31075, 2.06215], [6.18645, 8.2486, 2.06215], [6.18645, 10.31075, 0.0], [4.1243, 8.2486, 4.1243], [4.1243, 10.31075, 6.18645], [6.18645, 8.2486, 6.18645], [6.18645, 10.31075, 4.1243], [4.1243, 8.2486, 8.2486], [4.1243, 10.31075, 10.31075], [6.18645, 8.2486, 10.31075], [6.18645, 10.31075, 8.2486], [8.2486, 0.0, 0.0], [8.2486, 2.06215, 2.06215], [10.31075, 0.0, 2.06215], [10.31075, 2.06215, 0.0], [8.2486, 0.0, 4.1243], [8.2486, 2.06215, 6.18645], [10.31075, 0.0, 6.18645], [10.31075, 2.06215, 4.1243], [8.2486, 0.0, 8.2486], [8.2486, 2.06215, 10.31075], [10.31075, 0.0, 10.31075], [10.31075, 2.06215, 8.2486], [8.2486, 4.1243, 0.0], [8.2486, 6.18645, 2.06215], [10.31075, 4.1243, 2.06215], [10.31075, 6.18645, 0.0], [8.2486, 4.1243, 4.1243], [8.2486, 6.18645, 6.18645], [10.31075, 4.1243, 6.18645], [10.31075, 6.18645, 4.1243], [8.2486, 4.1243, 8.2486], [8.2486, 6.18645, 10.31075], [10.31075, 4.1243, 10.31075], [10.31075, 6.18645, 8.2486], [8.2486, 8.2486, 0.0], [8.2486, 10.31075, 2.06215], [10.31075, 8.2486, 2.06215], [10.31075, 10.31075, 0.0], [8.2486, 8.2486, 4.1243], [8.2486, 10.31075, 6.18645], [10.31075, 8.2486, 6.18645], [10.31075, 10.31075, 4.1243], [8.2486, 8.2486, 8.2486], [8.2486, 10.31075, 10.31075], [10.31075, 8.2486, 10.31075], [10.31075, 10.31075, 8.2486]]}}, {"cell": "grain with one K", "site": "in place of one Au, 12 neighbours at 3.01 Å and the next at 4.08", "energy_from_the_grain_eV": 0.0, "k_mesh": [6, 6, 6], "energy_eV": -1410036.7718209284, "stress_GPa": [[-0.8979, 0.0, -0.0], [0.0, -0.8979, -0.0], [-0.0, -0.0, -0.8979]], "total_site_moment_bohr_magnetons": 0.0, "start_made_by": "relaxation in the learned potential PET-OMat", "start_angstrom": {"symbols": ["K", "Au", "Au", "Au", "Au", "Au", "Au", "Au", "Au", "Au", "Au", "Au", "Au", "Au", "Au", "Au", "Au", "Au", "Au", "Au", "Au", "Au", "Au", "Au", "Au", "Au", "Au", "Au", "Au", "Au", "Au", "Au", "Au", "Au", "Au", "Au", "Au", "Au", "Au", "Au", "Au", "Au", "Au", "Au", "Au", "Au", "Au", "Au", "Au", "Au", "Au", "Au", "Au", "Au", "Au", "Au", "Au", "Au", "Au", "Au", "Au", "Au", "Au", "Au", "Au", "Au", "Au", "Au", "Au", "Au", "Au", "Au", "Au", "Au", "Au", "Au", "Au", "Au", "Au", "Au", "Au", "Au", "Au", "Au", "Au", "Au", "Au", "Au", "Au", "Au", "Au", "Au", "Au", "Au", "Au", "Au", "Au", "Au", "Au", "Au", "Au", "Au", "Au", "Au", "Au", "Au", "Au", "Au"], "cell": [[12.3729, 0.0, 0.0], [0.0, 12.3729, 0.0], [0.0, 0.0, 12.3729]], "positions": [[0.001142, 0.002503, 0.005775], [0.001142, 2.140854, 2.144126], [2.139493, 0.002503, 2.144126], [2.139493, 2.140854, 0.005775], [0.001142, 0.002503, 4.07669], [0.001142, 2.04769, 6.192225], [2.046329, 0.002503, 6.192225], [2.07317, 2.074531, 4.148091], [0.001142, 0.002503, 8.307759], [0.001142, 2.140854, 10.240324], [2.139493, 0.002503, 10.240324], [2.07317, 2.074531, 8.236359], [0.001142, 4.073419, 0.005775], [0.001142, 6.188953, 2.050962], [2.07317, 4.144819, 2.077803], [2.046329, 6.188953, 0.005775], [0.001142, 4.16996, 4.173232], [0.001142, 6.188953, 6.192225], [2.071869, 4.127475, 6.192225], [2.071869, 6.188953, 4.130747], [0.001142, 4.16996, 8.211218], [0.001142, 6.188953, 10.333488], [2.07317, 4.144819, 10.306647], [2.071869, 6.188953, 8.253703], [0.001142, 8.304488, 0.005775], [0.001142, 10.237052, 2.144126], [2.07317, 8.233087, 2.077803], [2.139493, 10.237052, 0.005775], [0.001142, 8.207946, 4.173232], [0.001142, 10.330216, 6.192225], [2.071869, 8.250431, 6.192225], [2.07317, 10.303375, 4.148091], [0.001142, 8.207946, 8.211218], [0.001142, 10.237052, 10.240324], [2.07317, 8.233087, 10.306647], [2.07317, 10.303375, 8.236359], [4.072057, 0.002503, 0.005775], [4.143458, 2.074531, 2.077803], [6.187592, 0.002503, 2.050962], [6.187592, 2.04769, 0.005775], [4.168599, 0.002503, 4.173232], [4.126114, 2.073231, 6.192225], [6.187592, 0.002503, 6.192225], [6.187592, 2.073231, 4.130747], [4.168599, 0.002503, 8.211218], [4.143458, 2.074531, 10.306647], [6.187592, 0.002503, 10.333488], [6.187592, 2.073231, 8.253703], [4.168599, 4.16996, 0.005775], [4.126114, 6.188953, 2.076503], [6.187592, 4.127475, 2.076503], [6.187592, 6.188953, 0.005775], [4.129211, 4.130572, 4.133844], [4.128625, 6.188953, 6.192225], [6.187592, 4.129986, 6.192225], [6.187592, 6.188953, 4.133258], [4.129211, 4.130572, 8.250606], [4.126114, 6.188953, 10.307947], [6.187592, 4.127475, 10.307947], [6.187592, 6.188953, 8.251192], [4.168599, 8.207946, 0.005775], [4.143458, 10.303375, 2.077803], [6.187592, 8.250431, 2.076503], [6.187592, 10.330216, 0.005775], [4.129211, 8.247334, 4.133844], [4.126114, 10.304675, 6.192225], [6.187592, 8.24792, 6.192225], [6.187592, 10.304675, 4.130747], [4.129211, 8.247334, 8.250606], [4.143458, 10.303375, 10.306647], [6.187592, 8.250431, 10.307947], [6.187592, 10.304675, 8.253703], [8.303126, 0.002503, 0.005775], [8.231725, 2.074531, 2.077803], [10.23569, 0.002503, 2.144126], [10.23569, 2.140854, 0.005775], [8.206584, 0.002503, 4.173232], [8.249069, 2.073231, 6.192225], [10.328854, 0.002503, 6.192225], [10.302014, 2.074531, 4.148091], [8.206584, 0.002503, 8.211218], [8.231725, 2.074531, 10.306647], [10.23569, 0.002503, 10.240324], [10.302014, 2.074531, 8.236359], [8.206584, 4.16996, 0.005775], [8.249069, 6.188953, 2.076503], [10.302014, 4.144819, 2.077803], [10.328854, 6.188953, 0.005775], [8.245972, 4.130572, 4.133844], [8.246558, 6.188953, 6.192225], [10.303314, 4.127475, 6.192225], [10.303314, 6.188953, 4.130747], [8.245972, 4.130572, 8.250606], [8.249069, 6.188953, 10.307947], [10.302014, 4.144819, 10.306647], [10.303314, 6.188953, 8.253703], [8.206584, 8.207946, 0.005775], [8.231725, 10.303375, 2.077803], [10.302014, 8.233087, 2.077803], [10.23569, 10.237052, 0.005775], [8.245972, 8.247334, 4.133844], [8.249069, 10.304675, 6.192225], [10.303314, 8.250431, 6.192225], [10.302014, 10.303375, 4.148091], [8.245972, 8.247334, 8.250606], [8.231725, 10.303375, 10.306647], [10.302014, 8.233087, 10.306647], [10.302014, 10.303375, 8.236359]]}, "relaxed_by_dft_angstrom": {"symbols": ["K", "Au", "Au", "Au", "Au", "Au", "Au", "Au", "Au", "Au", "Au", "Au", "Au", "Au", "Au", "Au", "Au", "Au", "Au", "Au", "Au", "Au", "Au", "Au", "Au", "Au", "Au", "Au", "Au", "Au", "Au", "Au", "Au", "Au", "Au", "Au", "Au", "Au", "Au", "Au", "Au", "Au", "Au", "Au", "Au", "Au", "Au", "Au", "Au", "Au", "Au", "Au", "Au", "Au", "Au", "Au", "Au", "Au", "Au", "Au", "Au", "Au", "Au", "Au", "Au", "Au", "Au", "Au", "Au", "Au", "Au", "Au", "Au", "Au", "Au", "Au", "Au", "Au", "Au", "Au", "Au", "Au", "Au", "Au", "Au", "Au", "Au", "Au", "Au", "Au", "Au", "Au", "Au", "Au", "Au", "Au", "Au", "Au", "Au", "Au", "Au", "Au", "Au", "Au", "Au", "Au", "Au", "Au"], "cell": [[12.3729, 0.0, 0.0], [0.0, 12.3729, 0.0], [0.0, 0.0, 12.3729]], "positions": [[0.001142, 0.002503, 0.005775], [0.001142, 2.129531, 2.132803], [2.12817, 0.002503, 2.132803], [2.12817, 2.129531, 0.005775], [0.001142, 0.002503, 4.082449], [0.001142, 2.048823, 6.192225], [2.047462, 0.002503, 6.192225], [2.071021, 2.072382, 4.144811], [0.001142, 0.002503, 8.302001], [0.001142, 2.129531, 10.251647], [2.12817, 0.002503, 10.251647], [2.071021, 2.072382, 8.239639], [0.001142, 4.079177, 0.005775], [0.001142, 6.188953, 2.052095], [2.071021, 4.141539, 2.075654], [2.047462, 6.188953, 0.005775], [0.001142, 4.164567, 4.167839], [0.001142, 6.188953, 6.192225], [2.071104, 4.127039, 6.192225], [2.071104, 6.188953, 4.13031], [0.001142, 4.164567, 8.216611], [0.001142, 6.188953, 10.332355], [2.071021, 4.141539, 10.308796], [2.071104, 6.188953, 8.254139], [0.001142, 8.298729, 0.005775], [0.001142, 10.248375, 2.132803], [2.071021, 8.236367, 2.075654], [2.12817, 10.248375, 0.005775], [0.001142, 8.213339, 4.167839], [0.001142, 10.329083, 6.192225], [2.071104, 8.250868, 6.192225], [2.071021, 10.305524, 4.144811], [0.001142, 8.213339, 8.216611], [0.001142, 10.248375, 10.251647], [2.071021, 8.236367, 10.308796], [2.071021, 10.305524, 8.239639], [4.077816, 0.002503, 0.005775], [4.140178, 2.072382, 2.075654], [6.187592, 0.002503, 2.052095], [6.187592, 2.048823, 0.005775], [4.163206, 0.002503, 4.167839], [4.125677, 2.072466, 6.192225], [6.187592, 0.002503, 6.192225], [6.187592, 2.072466, 4.13031], [4.163206, 0.002503, 8.216611], [4.140178, 2.072382, 10.308796], [6.187592, 0.002503, 10.332355], [6.187592, 2.072466, 8.254139], [4.163206, 4.164567, 0.005775], [4.125677, 6.188953, 2.075738], [6.187592, 4.127039, 2.075738], [6.187592, 6.188953, 0.005775], [4.127454, 4.128815, 4.132087], [4.129255, 6.188953, 6.192225], [6.187592, 4.130616, 6.192225], [6.187592, 6.188953, 4.133888], [4.127454, 4.128815, 8.252363], [4.125677, 6.188953, 10.308712], [6.187592, 4.127039, 10.308712], [6.187592, 6.188953, 8.250562], [4.163206, 8.213339, 0.005775], [4.140178, 10.305524, 2.075654], [6.187592, 8.250868, 2.075738], [6.187592, 10.329083, 0.005775], [4.127454, 8.249091, 4.132087], [4.125677, 10.30544, 6.192225], [6.187592, 8.24729, 6.192225], [6.187592, 10.30544, 4.13031], [4.127454, 8.249091, 8.252363], [4.140178, 10.305524, 10.308796], [6.187592, 8.250868, 10.308712], [6.187592, 10.30544, 8.254139], [8.297368, 0.002503, 0.005775], [8.235006, 2.072382, 2.075654], [10.247013, 0.002503, 2.132803], [10.247013, 2.129531, 0.005775], [8.211977, 0.002503, 4.167839], [8.249506, 2.072466, 6.192225], [10.327722, 0.002503, 6.192225], [10.304163, 2.072382, 4.144811], [8.211977, 0.002503, 8.216611], [8.235006, 2.072382, 10.308796], [10.247013, 0.002503, 10.251647], [10.304163, 2.072382, 8.239639], [8.211977, 4.164567, 0.005775], [8.249506, 6.188953, 2.075738], [10.304163, 4.141539, 2.075654], [10.327722, 6.188953, 0.005775], [8.24773, 4.128815, 4.132087], [8.245929, 6.188953, 6.192225], [10.304079, 4.127039, 6.192225], [10.304079, 6.188953, 4.13031], [8.24773, 4.128815, 8.252363], [8.249506, 6.188953, 10.308712], [10.304163, 4.141539, 10.308796], [10.304079, 6.188953, 8.254139], [8.211977, 8.213339, 0.005775], [8.235006, 10.305524, 2.075654], [10.304163, 8.236367, 2.075654], [10.247013, 10.248375, 0.005775], [8.24773, 8.249091, 4.132087], [8.249506, 10.30544, 6.192225], [10.304079, 8.250868, 6.192225], [10.304163, 10.305524, 4.144811], [8.24773, 8.249091, 8.252363], [8.235006, 10.305524, 10.308796], [10.304163, 8.236367, 10.308796], [10.304163, 10.305524, 8.239639]]}}, {"cell": "close-packed stack, pure, with no fault", "dft_version": "0.2.0", "k_mesh": [15, 15, 5], "energy_eV": -315924.10330173257, "stress_GPa": [[-0.015, 0.0, -0.0], [0.0, -0.015, -0.0], [-0.0, -0.0, -0.097]], "total_site_moment_bohr_magnetons": 0.0, "start_made_by": "the ideal lattice", "start_angstrom": {"symbols": ["Au", "Au", "Au", "Au", "Au", "Au", "Au", "Au", "Au", "Au", "Au", "Au", "Au", "Au", "Au", "Au", "Au", "Au", "Au", "Au", "Au", "Au", "Au", "Au"], "cell": [[5.832217, -0.0, -0.0], [2.916108, 5.050848, -0.0], [0.0, -0.0, 14.285955]], "positions": [[0.0, 0.0, 0.0], [1.458054, 2.525424, -0.0], [2.916108, -0.0, -0.0], [4.374163, 2.525424, -0.0], [1.458054, 0.841808, 2.380993], [2.916108, 3.367232, 2.380993], [4.374163, 0.841808, 2.380993], [5.832217, 3.367232, 2.380993], [2.916108, 1.683616, 4.761985], [4.374163, 4.20904, 4.761985], [5.832217, 1.683616, 4.761985], [7.290271, 4.20904, 4.761985], [4.374163, 2.525424, 7.142978], [2.916108, -0.0, 7.142978], [1.458054, 2.525424, 7.142978], [-0.0, -0.0, 7.142978], [5.832217, 3.367232, 9.52397], [4.374163, 0.841808, 9.52397], [2.916108, 3.367232, 9.52397], [1.458054, 0.841808, 9.52397], [7.290271, 4.20904, 11.904963], [5.832217, 1.683616, 11.904963], [4.374163, 4.20904, 11.904963], [2.916108, 1.683616, 11.904963]]}, "relaxed_by_dft_angstrom": {"symbols": ["Au", "Au", "Au", "Au", "Au", "Au", "Au", "Au", "Au", "Au", "Au", "Au", "Au", "Au", "Au", "Au", "Au", "Au", "Au", "Au", "Au", "Au", "Au", "Au"], "cell": [[5.832217, 0.0, 0.0], [2.916108, 5.050848, 0.0], [0.0, 0.0, 14.285955]], "positions": [[0.0, 0.0, 0.0], [1.458054, 2.525424, 0.0], [2.916109, 0.0, 0.0], [4.374163, 2.525424, 0.0], [1.458054, 0.841808, 2.380993], [2.916108, 3.367232, 2.380993], [4.374163, 0.841808, 2.380993], [5.832217, 3.367232, 2.380993], [2.916108, 1.683616, 4.761985], [4.374162, 4.20904, 4.761985], [5.832217, 1.683616, 4.761985], [7.290271, 4.20904, 4.761985], [4.374163, 2.525424, 7.142978], [2.916109, 0.0, 7.142978], [1.458054, 2.525424, 7.142978], [0.0, 0.0, 7.142978], [5.832217, 3.367232, 9.52397], [4.374163, 0.841808, 9.52397], [2.916108, 3.367232, 9.52397], [1.458054, 0.841808, 9.52397], [7.290271, 4.20904, 11.904963], [5.832217, 1.683616, 11.904963], [4.374162, 4.20904, 11.904963], [2.916108, 1.683616, 11.904963]]}}, {"cell": "close-packed stack, pure, with a fault", "dft_version": "0.2.0", "k_mesh": [15, 15, 5], "energy_eV": -315924.04367956345, "stress_GPa": [[0.1428, 0.0055, 0.0061], [0.0055, 0.1492, -0.0035], [0.0061, -0.0035, -0.6227]], "total_site_moment_bohr_magnetons": 0.0, "start_made_by": "the ideal lattice", "start_angstrom": {"symbols": ["Au", "Au", "Au", "Au", "Au", "Au", "Au", "Au", "Au", "Au", "Au", "Au", "Au", "Au", "Au", "Au", "Au", "Au", "Au", "Au", "Au", "Au", "Au", "Au"], "cell": [[5.832217, -0.0, -0.0], [2.916108, 5.050848, -0.0], [-1.458054, 0.841808, 14.285955]], "positions": [[0.0, 0.0, 0.0], [1.458054, 2.525424, -0.0], [2.916108, -0.0, -0.0], [4.374163, 2.525424, -0.0], [1.458054, 0.841808, 2.380993], [2.916108, 3.367232, 2.380993], [4.374163, 0.841808, 2.380993], [5.832217, 3.367232, 2.380993], [2.916108, 1.683616, 4.761985], [4.374163, 4.20904, 4.761985], [5.832217, 1.683616, 4.761985], [7.290271, 4.20904, 4.761985], [4.374163, 2.525424, 7.142978], [5.832217, 5.050848, 7.142978], [1.458054, 2.525424, 7.142978], [2.916108, 5.050848, 7.142978], [5.832217, 3.367232, 9.52397], [4.374163, 0.841808, 9.52397], [2.916108, 3.367232, 9.52397], [1.458054, 0.841808, 9.52397], [1.458054, 4.20904, 11.904963], [0.0, 1.683616, 11.904963], [4.374163, 4.20904, 11.904963], [2.916108, 1.683616, 11.904963]]}, "relaxed_by_dft_angstrom": {"symbols": ["Au", "Au", "Au", "Au", "Au", "Au", "Au", "Au", "Au", "Au", "Au", "Au", "Au", "Au", "Au", "Au", "Au", "Au", "Au", "Au", "Au", "Au", "Au", "Au"], "cell": [[5.832217, 0.0, 0.0], [2.916108, 5.050848, 0.0], [-1.458054, 0.841808, 14.285955]], "positions": [[-7.6e-05, 4.4e-05, 0.008715], [1.457978, 2.525468, 0.008715], [2.916033, 4.4e-05, 0.008715], [4.374087, 2.525468, 0.008715], [1.45807, 0.841799, 2.394103], [2.916124, 3.367223, 2.394103], [4.374178, 0.841799, 2.394103], [5.832232, 3.367223, 2.394103], [2.916099, 1.683621, 4.766628], [4.374153, 4.209045, 4.766628], [5.832208, 1.683621, 4.766628], [7.290262, 4.209045, 4.766628], [4.374172, 2.525419, 7.138335], [5.832226, 5.050843, 7.138335], [1.458063, 2.525419, 7.138335], [2.916117, 5.050843, 7.138335], [5.832201, 3.367241, 9.51086], [4.374147, 0.841817, 9.51086], [2.916093, 3.367241, 9.51086], [1.458039, 0.841817, 9.51086], [1.45813, 4.208996, 11.896248], [7.6e-05, 1.683572, 11.896248], [4.374238, 4.208996, 11.896248], [2.916184, 1.683572, 11.896248]]}}, {"cell": "close-packed stack, one K, with no fault", "k_mesh": [15, 15, 5], "energy_eV": -304302.6061961538, "stress_GPa": [[0.4147, 0.0, -0.0], [0.0, 0.4147, -0.0], [-0.0, -0.0, -0.2163]], "total_site_moment_bohr_magnetons": 0.0, "start_made_by": "the ideal lattice", "start_angstrom": {"symbols": ["K", "Au", "Au", "Au", "Au", "Au", "Au", "Au", "Au", "Au", "Au", "Au", "Au", "Au", "Au", "Au", "Au", "Au", "Au", "Au", "Au", "Au", "Au", "Au"], "cell": [[5.883128, -0.0, 0.0], [2.941564, 5.094939, 0.0], [0.0, 0.0, 14.410663]], "positions": [[0.0, 0.0, 0.0], [1.470782, 2.547469, 0.0], [2.941564, -0.0, 0.0], [4.412346, 2.547469, 0.0], [1.470782, 0.849156, 2.401777], [2.941564, 3.396626, 2.401777], [4.412346, 0.849156, 2.401777], [5.883128, 3.396626, 2.401777], [2.941564, 1.698313, 4.803554], [4.412346, 4.245782, 4.803554], [5.883128, 1.698313, 4.803554], [7.353911, 4.245782, 4.803554], [4.412346, 2.547469, 7.205331], [2.941564, 0.0, 7.205331], [1.470782, 2.547469, 7.205331], [-0.0, 0.0, 7.205331], [5.883128, 3.396626, 9.607108], [4.412346, 0.849156, 9.607108], [2.941564, 3.396626, 9.607108], [1.470782, 0.849156, 9.607108], [7.353911, 4.245782, 12.008886], [5.883128, 1.698313, 12.008886], [4.412346, 4.245782, 12.008886], [2.941564, 1.698313, 12.008886]]}, "relaxed_by_dft_angstrom": {"symbols": ["K", "Au", "Au", "Au", "Au", "Au", "Au", "Au", "Au", "Au", "Au", "Au", "Au", "Au", "Au", "Au", "Au", "Au", "Au", "Au", "Au", "Au", "Au", "Au"], "cell": [[5.883128, 0.0, 0.0], [2.941564, 5.094939, 0.0], [0.0, 0.0, 14.410663]], "positions": [[0.0, -0.0, -0.0], [1.470782, 2.547469, -0.0], [2.941564, -0.0, -0.0], [4.412346, 2.547469, -0.0], [1.49948, 0.865725, 2.527248], [2.941564, 3.363488, 2.527248], [4.383648, 0.865725, 2.527248], [5.883128, 3.396626, 2.330383], [2.941564, 1.698313, 4.926752], [4.425115, 4.23841, 4.828053], [5.883128, 1.713057, 4.828053], [7.341142, 4.23841, 4.828053], [4.412346, 2.547469, 7.205331], [2.941564, -0.0, 7.205331], [1.470782, 2.547469, 7.205331], [0.0, -0.0, 7.205331], [5.883128, 3.396626, 9.483911], [4.399578, 0.856528, 9.58261], [2.941564, 3.381882, 9.58261], [1.483551, 0.856528, 9.58261], [7.325212, 4.229213, 11.883415], [5.883128, 1.73145, 11.883415], [4.441044, 4.229213, 11.883415], [2.941564, 1.698313, 12.08028]]}}, {"cell": "close-packed stack, one K in layer 1 from a fault", "k_mesh": [15, 15, 5], "energy_eV": -304302.5822562658, "stress_GPa": [[0.4149, 0.0218, 0.0387], [0.0218, 0.4401, -0.0223], [0.0387, -0.0223, -0.3626]], "total_site_moment_bohr_magnetons": 0.0, "start_made_by": "the ideal lattice", "start_angstrom": {"symbols": ["K", "Au", "Au", "Au", "Au", "Au", "Au", "Au", "Au", "Au", "Au", "Au", "Au", "Au", "Au", "Au", "Au", "Au", "Au", "Au", "Au", "Au", "Au", "Au"], "cell": [[5.883128, -0.0, 0.0], [2.941564, 5.094939, 0.0], [-1.470782, 0.849156, 14.410663]], "positions": [[0.0, 0.0, 0.0], [1.470782, 2.547469, 0.0], [2.941564, -0.0, 0.0], [4.412346, 2.547469, 0.0], [1.470782, 0.849156, 2.401777], [2.941564, 3.396626, 2.401777], [4.412346, 0.849156, 2.401777], [5.883128, 3.396626, 2.401777], [2.941564, 1.698313, 4.803554], [4.412346, 4.245782, 4.803554], [5.883128, 1.698313, 4.803554], [7.353911, 4.245782, 4.803554], [4.412346, 2.547469, 7.205331], [5.883128, 5.094939, 7.205331], [1.470782, 2.547469, 7.205331], [2.941564, 5.094939, 7.205331], [5.883128, 3.396626, 9.607108], [4.412346, 0.849156, 9.607108], [2.941564, 3.396626, 9.607108], [1.470782, 0.849156, 9.607108], [1.470782, 4.245782, 12.008886], [-0.0, 1.698313, 12.008886], [4.412346, 4.245782, 12.008886], [2.941564, 1.698313, 12.008886]]}, "relaxed_by_dft_angstrom": {"symbols": ["K", "Au", "Au", "Au", "Au", "Au", "Au", "Au", "Au", "Au", "Au", "Au", "Au", "Au", "Au", "Au", "Au", "Au", "Au", "Au", "Au", "Au", "Au", "Au"], "cell": [[5.883128, 0.0, 0.0], [2.941564, 5.094939, 0.0], [-1.470782, 0.849156, 14.410663]], "positions": [[-0.004679, 0.002702, -0.001801], [1.49982, 2.530704, 0.009494], [2.938077, 0.03465, 0.007361], [4.380595, 2.533164, 0.007361], [1.500039, 0.862987, 2.534132], [2.944215, 3.364373, 2.534132], [4.383069, 0.86606, 2.536064], [5.884613, 3.395769, 2.324241], [2.937442, 1.700693, 4.942735], [4.425792, 4.23802, 4.829862], [5.88397, 1.718366, 4.822664], [7.336964, 4.235027, 4.822664], [4.424602, 2.548942, 7.207476], [5.887981, 5.083588, 7.207476], [1.45668, 2.555611, 7.223173], [2.934871, 5.098803, 7.174626], [5.858491, 3.41085, 9.559834], [4.413286, 0.848614, 9.567991], [2.960021, 3.411638, 9.537066], [1.46701, 0.825666, 9.537066], [1.479572, 4.207335, 11.884768], [0.037691, 1.709924, 11.884768], [4.418643, 4.242146, 12.076965], [2.915029, 1.713633, 11.876506]]}}, {"cell": "close-packed stack, one K in layer 2 from a fault", "k_mesh": [15, 15, 5], "energy_eV": -304302.54540453275, "stress_GPa": [[0.5187, 0.0213, 0.0429], [0.0213, 0.5433, -0.0248], [0.0429, -0.0248, -0.4994]], "total_site_moment_bohr_magnetons": 0.0, "start_made_by": "the ideal lattice", "start_angstrom": {"symbols": ["Au", "Au", "Au", "Au", "K", "Au", "Au", "Au", "Au", "Au", "Au", "Au", "Au", "Au", "Au", "Au", "Au", "Au", "Au", "Au", "Au", "Au", "Au", "Au"], "cell": [[5.883128, -0.0, 0.0], [2.941564, 5.094939, 0.0], [-1.470782, 0.849156, 14.410663]], "positions": [[0.0, 0.0, 0.0], [1.470782, 2.547469, 0.0], [2.941564, -0.0, 0.0], [4.412346, 2.547469, 0.0], [1.470782, 0.849156, 2.401777], [2.941564, 3.396626, 2.401777], [4.412346, 0.849156, 2.401777], [5.883128, 3.396626, 2.401777], [2.941564, 1.698313, 4.803554], [4.412346, 4.245782, 4.803554], [5.883128, 1.698313, 4.803554], [7.353911, 4.245782, 4.803554], [4.412346, 2.547469, 7.205331], [5.883128, 5.094939, 7.205331], [1.470782, 2.547469, 7.205331], [2.941564, 5.094939, 7.205331], [5.883128, 3.396626, 9.607108], [4.412346, 0.849156, 9.607108], [2.941564, 3.396626, 9.607108], [1.470782, 0.849156, 9.607108], [1.470782, 4.245782, 12.008886], [-0.0, 1.698313, 12.008886], [4.412346, 4.245782, 12.008886], [2.941564, 1.698313, 12.008886]]}, "relaxed_by_dft_angstrom": {"symbols": ["Au", "Au", "Au", "Au", "K", "Au", "Au", "Au", "Au", "Au", "Au", "Au", "Au", "Au", "Au", "Au", "Au", "Au", "Au", "Au", "Au", "Au", "Au", "Au"], "cell": [[5.883128, 0.0, 0.0], [2.941564, 5.094939, 0.0], [-1.470782, 0.849156, 14.410663]], "positions": [[-0.037097, -0.01325, -0.107479], [1.463708, 2.586222, -0.107479], [2.97124, -0.017133, -0.114218], [4.406576, 2.550801, 0.064156], [1.475514, 0.846424, 2.403795], [2.946703, 3.393659, 2.416368], [4.41632, 0.850229, 2.411277], [5.884186, 3.392648, 2.411277], [2.974243, 1.711411, 4.92901], [4.417342, 4.210932, 4.92901], [5.854518, 1.714831, 4.92492], [7.356092, 4.244523, 4.738996], [4.41526, 2.545787, 7.333025], [5.894763, 5.088221, 7.232551], [1.469145, 2.563652, 7.216712], [2.926731, 5.088265, 7.216712], [5.894743, 3.400734, 9.611824], [4.414596, 0.837043, 9.611824], [2.927194, 3.404922, 9.58642], [1.465478, 0.852219, 9.579847], [1.49257, 4.233203, 11.962708], [-0.00051, 1.698607, 11.972218], [4.394041, 4.236514, 11.941576], [2.940438, 1.718799, 11.941576]]}}, {"cell": "close-packed stack, one K in layer 3 from a fault", "k_mesh": [15, 15, 5], "energy_eV": -304302.52468553215, "stress_GPa": [[0.5839, 0.0125, 0.0279], [0.0125, 0.5984, -0.0161], [0.0279, -0.0161, -0.6411]], "total_site_moment_bohr_magnetons": 0.0, "start_made_by": "the ideal lattice", "start_angstrom": {"symbols": ["Au", "Au", "Au", "Au", "Au", "Au", "Au", "Au", "K", "Au", "Au", "Au", "Au", "Au", "Au", "Au", "Au", "Au", "Au", "Au", "Au", "Au", "Au", "Au"], "cell": [[5.883128, -0.0, 0.0], [2.941564, 5.094939, 0.0], [-1.470782, 0.849156, 14.410663]], "positions": [[0.0, 0.0, 0.0], [1.470782, 2.547469, 0.0], [2.941564, -0.0, 0.0], [4.412346, 2.547469, 0.0], [1.470782, 0.849156, 2.401777], [2.941564, 3.396626, 2.401777], [4.412346, 0.849156, 2.401777], [5.883128, 3.396626, 2.401777], [2.941564, 1.698313, 4.803554], [4.412346, 4.245782, 4.803554], [5.883128, 1.698313, 4.803554], [7.353911, 4.245782, 4.803554], [4.412346, 2.547469, 7.205331], [5.883128, 5.094939, 7.205331], [1.470782, 2.547469, 7.205331], [2.941564, 5.094939, 7.205331], [5.883128, 3.396626, 9.607108], [4.412346, 0.849156, 9.607108], [2.941564, 3.396626, 9.607108], [1.470782, 0.849156, 9.607108], [1.470782, 4.245782, 12.008886], [-0.0, 1.698313, 12.008886], [4.412346, 4.245782, 12.008886], [2.941564, 1.698313, 12.008886]]}, "relaxed_by_dft_angstrom": {"symbols": ["Au", "Au", "Au", "Au", "Au", "Au", "Au", "Au", "K", "Au", "Au", "Au", "Au", "Au", "Au", "Au", "Au", "Au", "Au", "Au", "Au", "Au", "Au", "Au"], "cell": [[5.883128, 0.0, 0.0], [2.941564, 5.094939, 0.0], [-1.470782, 0.849156, 14.410663]], "positions": [[-0.007415, 0.004281, -0.127394], [1.461923, 2.552584, -0.013941], [2.942586, -0.011781, -0.007175], [4.423059, 2.552475, -0.007175], [1.438229, 0.832642, 2.293008], [2.939589, 3.433075, 2.293008], [4.442912, 0.831509, 2.296102], [5.882967, 3.396719, 2.482063], [2.936705, 1.701118, 4.805686], [4.409061, 4.247679, 4.805905], [5.878627, 1.699615, 4.810498], [7.350532, 4.249029, 4.810498], [4.442238, 2.564121, 7.321146], [5.883654, 5.060725, 7.321146], [1.437844, 2.566486, 7.322208], [2.942559, 5.094364, 7.13681], [5.877165, 3.400069, 9.727193], [4.42612, 0.841204, 9.616646], [2.943826, 3.413862, 9.611153], [1.456986, 0.838579, 9.611153], [1.490184, 4.23354, 11.999949], [0.020303, 1.687631, 11.999949], [4.408158, 4.2482, 12.029568], [2.935979, 1.701537, 11.968621]]}}], "run_times": ["r²SCAN equation of state in the DFT code (1 atoms): 14 s on 16 vCPUs (Intel Xeon).", "vibrations with the learned potential PET-OMat (108 atoms): 68 s on 16 vCPUs (Intel Xeon).", "search for sites, and vibrations, with the learned potential PET-OMat (108 atoms): 88 s on 16 vCPUs (AMD EPYC).", "r²SCAN relaxation, 4 runs (24 to 108 atoms): 36 to 201 s each on 16 vCPUs (AMD EPYC).", "r²SCAN relaxation, 4 runs (24 atoms): 57 to 511 s each on 60 vCPUs (AMD EPYC).", "search for states of lower symmetry with the learned potential PET-OMat (24 atoms): 23 s on 16 vCPUs (AMD EPYC)."]}